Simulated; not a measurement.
{"formula": "K5O2Cl", "space_group": "I4/mcm", "property": "Bader charges", "method": {"name": "r²SCAN, with Bader's analysis of the density", "program": "our DFT code", "known_error": "In our tests on over 100 crystals, our DFT code's and VASP's mean charges of an element differed by 0.01 e in the median, and by about 0.3 e at most, in perchlorates, where our DFT code's match a calculation with all the electrons."}, "notes": ["A Bader charge is not an oxidation state: in a salt it's usually smaller, and in an alloy it also counts how the atoms share the space.", "Our own script averages the atoms' charges, and gives any maximum of the density on a bond between two like atoms of a non-metal or metalloid to those atoms.", "The remaining notes are on the crystal's structure and ground state.", "The gap in r²SCAN is typically 20 to 30% too narrow, by our tests."], "values": {"mean_charges_e": {"K": 0.78, "O": -1.51, "Cl": -0.88}, "mean_basin_volumes_Å3": {"K": 21.0, "O": 20.5, "Cl": 41.0}}, "structure": {"cell": {"a": 7.518, "c": 13.448}, "sites": [["K", "4c", 0, 0, 0], ["K", "16l", 0.1444, 0.6444, 0.1125], ["O", "8h", 0.337, 0.837, 0], ["Cl", "4a", 0, 0, 0.25]], "relaxed_in": "r²SCAN", "starting_structure": "a calculated one from the Open Quantum Materials Database"}, "ground_state": {"method": "r²SCAN", "program": "our DFT code", "energy_above_hull_meV_per_atom": 35, "magnetic_order": "none"}, "run_times": {"this_property": ["Our DFT code, r²SCAN single point with Bader charges (16 atoms, 5×5×5 k-mesh): 8 s on 4 vCPUs (AMD EPYC)."]}}